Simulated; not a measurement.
{"formula": "(H3O)LiSO4", "space_group": "Pna2_1", "property": "electronic permittivity and Born charges", "method": {"name": "HSE06 perturbation theory, with the ions held, on the structure from r²SCAN", "program": "dft", "known_error": "In our tests of HSE06 on 19 crystals without moments, the electronic permittivity was typically 2% from the measured one, and at worst 35% too low, but no tested crystal was molecular or hydrogen-bonded."}, "notes": ["The indices and the reflectance, at normal incidence, hold well below the gap and above the vibrations, and the polarisability is by Clausius and Mossotti's relation. A single permittivity is a mean over directions, and the single index and the reflectance follow from the mean electronic permittivity. The principal indices are listed lowest first, and the birefringence is their spread.", "Tensors have x along a and y in the plane of a and b, and a Born tensor is that of the atom at its site's listed position, with a row for each direction of the field. An element's sites are numbered in the structure's order.", "The structure's stability wasn't tested in HSE06.", "The remaining notes are on the crystal's structure and ground state.", "The gap in r²SCAN is typically 20 to 30% too narrow, by our tests."], "values": {"electronic_permittivity": 2.19, "refractive_index": 1.48, "principal_refractive_indices": [1.454, 1.487, 1.498], "birefringence": 0.044, "reflectance_below_the_gap": 0.037, "electronic_polarisability_Å3_per_formula_unit": 6.7, "electronic_permittivity_tensor": [[2.21, 0, 0], [0, 2.24, 0], [0, 0, 2.12]], "born_charges_e": [{"site": "Li", "mean": 1.11, "tensor": [[1.06, 0.16, -0.04], [0.15, 1.09, -0.05], [0, 0.11, 1.19]]}, {"site": "H1", "mean": 0.76, "tensor": [[0.28, -0.34, 0.08], [-0.05, 1.54, -0.19], [0.06, -0.22, 0.44]]}, {"site": "H2", "mean": 0.88, "tensor": [[1.5, -0.76, -0.32], [-0.83, 0.8, 0.18], [-0.04, -0.03, 0.35]]}, {"site": "H3", "mean": 0.81, "tensor": [[1.09, 0.52, -0.51], [0.51, 0.61, -0.3], [-0.59, -0.37, 0.75]]}, {"site": "S", "mean": 3.45, "tensor": [[3.42, -0.03, -0.04], [-0.18, 3.46, -0.26], [0.12, -0.06, 3.47]]}, {"site": "O1", "mean": -1.17, "tensor": [[-1.41, 0.3, 0.07], [0.16, -1.41, 0.34], [0.24, 0.25, -0.71]]}, {"site": "O2", "mean": -1.49, "tensor": [[-2.1, 0.42, 0.09], [0.38, -1.42, 0.1], [0.03, 0.09, -0.94]]}, {"site": "O3", "mean": -1.31, "tensor": [[-0.9, 0.17, -0.01], [0.22, -1.98, -0.28], [0, -0.32, -1.06]]}, {"site": "O4", "mean": -1.53, "tensor": [[-1.57, 0.67, -0.15], [0.61, -1.61, 0.45], [-0.25, 0.47, -1.4]]}, {"site": "O5", "mean": -1.51, "tensor": [[-1.38, -0.21, 0.6], [-0.24, -1.08, 0.16], [0.67, 0.06, -2.08]]}]}, "structure": {"cell": {"a": 8.425, "b": 8.345, "c": 5.622}, "sites": [["Li", "4a", 0.1989, 0.0825, 0], ["H", "4a", 0.01, 0.1793, 0.4846], ["H", "4a", 0.0926, 0.6471, 0.923], ["H", "4a", 0.1003, 0.3388, 0.3594], ["S", "4a", 0.1891, 0.9361, 0.5024], ["O", "4a", 0.0133, 0.2995, 0.4678], ["O", "4a", 0.0221, 0.9887, 0.5301], ["O", "4a", 0.1984, 0.7753, 0.4032], ["O", "4a", 0.2319, 0.554, 0.8396], ["O", "4a", 0.2322, 0.4427, 0.2392]], "relaxed_in": "r²SCAN", "starting_structure": "a calculated one from the Materials Cloud three-dimensional crystals database, as copied in the data set Massive Atomic Diversity"}, "ground_state": {"method": "r²SCAN", "program": "dft", "energy_above_hull_meV_per_atom": 10, "magnetic_order": "none"}, "run_times": {"this_property": ["HSE06 single point (40 atoms, 8 k-points): 32 s on 16 vCPUs (Intel Xeon).", "HSE06 DFPT permittivity and Born charges with their ground state (40 atoms, 8 k-points, further k-points of its own for the field's response): 2.4 min on 16 vCPUs (Intel Xeon).", "Together these used 47 vCPU-minutes."]}}